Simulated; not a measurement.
{"formula": "(NH4)3Zr2(SO4)F9·2H2O", "space_group": "C2/m", "property": "refractive index and optical absorption", "method": {"name": "r²SCAN+rVV10 by independent particles, moved to HSE06's gap, without excitons, local fields, phonons or spin–orbit coupling", "program": "dft", "known_error": "In our tests on 54 crystals with direct gaps over 1.2 eV, it missed the refractive index measured below the gap by 3% on average, while Abbe numbers were about a quarter too high, and absorption near the edge was often only half the measured."}, "notes": ["Local fields would lower the index and the absorption most for light polarised perpendicular to its layers. In our tests on four layered semiconductors, that index less the one within the layers was 0.2 to 0.6 too high, so a large birefringence may be half the real one, and a small one many times too small or of the wrong sign.", "The onsets share the error of HSE06's gap. In our tests on 19 crystals other than halides to which it gave over 6 eV, HSE06 missed the measured gap, mostly an edge of absorption, by 0.65 eV on average, and was usually too narrow.", "Coordinates of k are in the reciprocal axes of the conventional cell.", "The remaining notes are on the crystal's structure and ground state.", "The gap in r²SCAN+rVV10 is typically 20 to 30% too narrow, by our tests."], "structure": {"cell": {"a": 12.12, "b": 10.048, "c": 11.831, "beta": 116.72}, "sites": [["N", "4g", 0, 0.1821, 0], ["N", "4i", 0.3122, 0, 0.7107], ["N", "4i", 0.3287, 0, 0.3455], ["H", "4i", 0.3679, 0, 0.6663], ["H", "4i", 0.3717, 0, 0.4423], ["H", "4i", 0.363, 0, 0.8065], ["H", "4i", 0.3952, 0, 0.3152], ["H", "8j", 0.0392, 0.2394, 0.0793], ["H", "8j", 0.0688, 0.1239, 0.9967], ["H", "8j", 0.0964, 0.3347, 0.8235], ["H", "8j", 0.1712, 0.1949, 0.8474], ["H", "8j", 0.2265, 0.4171, 0.6862], ["H", "8j", 0.2437, 0.4178, 0.3165], ["Zr", "8j", 0.0648, 0.1796, 0.387], ["S", "4i", 0.2964, 0, 1.0005], ["O", "4i", 0.1826, 0, 0.0173], ["O", "4i", 0.4061, 0, 0.1286], ["O", "8j", 0.0919, 0.2418, 0.7958], ["O", "8j", 0.1978, 0.3791, 0.0682], ["F", "4f", 0.25, 0.25, 0.5], ["F", "4i", 0.0305, 0, 0.706], ["F", "4i", 0.1734, 0, 0.4578], ["F", "8j", 0.048, 0.3732, 0.4023], ["F", "8j", 0.1004, 0.1666, 0.5829], ["F", "8j", 0.1398, 0.1868, 0.2667]], "relaxed_in": "r²SCAN+rVV10", "starting_structure": "a calculated one from the Materials Project"}, "values": {"refractive_index_at_long_wavelengths": 1.55, "electronic_permittivity": 2.39, "refractive_index_at_589_nm": 1.56, "refractive_index_at_589_nm_by_polarisation": {"nearly perpendicular to the ab plane": 1.54, "at 5° from a": 1.55, "along b": 1.57}, "birefringence_at_long_wavelengths": 0.024, "birefringence_at_589_nm": 0.025, "abbe_number": 80, "onset_of_direct_absorption_at_1_per_μm_eV": 7.62, "onset_above_band_gap_eV": 1.3, "onset_of_direct_absorption_at_10_per_μm_eV": 8.89, "direct_absorption_at_589_nm_per_μm": 0, "efficiency_of_an_ideal_solar_cell_0.5_μm_thick_by_direct_absorption_percent": 0.0}, "ground_state": {"method": "r²SCAN+rVV10", "program": "dft", "energy_above_hull_meV_per_atom": 0, "magnetic_order": "none"}, "notes_on_the_results": {"notes": ["Every transition is moved up by 1.31 eV, which makes the least direct gap 6.34 eV, as in HSE06. That is also its band gap, to within 0.02 eV.", "The transition across r²SCAN+rVV10's least direct gap, at the zone-boundary point k = (1, 0, −0.5), is forbidden or nearly so: its Kane energy 2|p|²/m is under 0.01 eV. The first transition at that point whose mean Kane energy is 1 eV or more lies 2.93 eV higher.", "Direct absorption that is under 1 per μm, but can still matter in a thick piece, begins at the least direct gap of 6.34 eV.", "Some polarisation reaches 1 per μm at 7.22 eV, and at 7.75 eV all of them do, a spread of 0.53 eV. The first polarisation lies at 54° from c and the last along b, 90° apart. In between, the strongest absorption falls back to 0.84 per μm, at 7.43 eV.", "Up to 13 eV, the mean ε₂, smoothed by 0.1 eV, has peaks of 1.2 at 9.1 eV and 3.3 at 12.4 eV."]}, "run_times": {"this_property": ["HSE06 single point with band energies (74 atoms, 9 k-points, bands at 6 k-points): 44 s on 16 vCPUs (AMD EPYC).", "r²SCAN+rVV10 single point with independent-particle optics (74 atoms, 36 k-points, 18-point k-mesh for the optics, 345 bands, k·p interpolation between the k-points): 52 s on 16 vCPUs (AMD EPYC).", "r²SCAN+rVV10 single point with independent-particle optics (74 atoms, 36 k-points, 1 k-point for the optics, 135 empty bands): 44 s on 16 vCPUs (AMD EPYC).", "Together these used 37 vCPU-minutes."]}}